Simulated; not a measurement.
{"formula": "ErPdSb", "space_group": "F-43m", "property": "elastic stiffness", "method": {"name": "r²SCAN, from the stresses under strains of about 1% with the atoms relaxed, at 0 K", "program": "our DFT code", "known_error": "In our tests of r²SCAN on semiconductors and insulators without moments, the bulk modulus was typically 6% from the measured one (167 crystals), and the shear modulus 4%, mostly too high (57)."}, "notes": ["The constants are the independent ones, in Voigt's notation.", "The first three moduli are a polycrystal's, as Hill's means of Reuss's and Voigt's bounds, and they give the sound speeds and the Debye temperature. The hydrostatic bulk modulus is a single crystal's, in the limit of zero pressure. The minimum conductivity is Cahill's estimate of what vibrations alone would carry in the same solid fully disordered, at high temperature, and isn't the crystal's.", "An elastically stable crystal can still have unstable vibrations.", "With 4f held in the core, any softening from those electrons' order or their response to a strain is left out. In our tests on 19 such crystals of trivalent lanthanides, eight of them elements, the bulk modulus was typically 4% from the measured one.", "The values leave out spin–orbit coupling.", "The remaining notes are on the crystal's structure and ground state.", "Er is calculated as trivalent, with its 4f electrons held in the core, so their moment and levels are left out. Its PAW file is pslibrary's, regenerated with an added f projector that was set by agreement with VASP.", "The ground state's values with spin–orbit coupling are our DFT code's without it, plus the changes that VASP finds in r²SCAN, since our DFT code can't add it with our PAW files that hold 4f electrons in the core."], "caution": "The crystal's structure or ground state is in some doubt; see the notes after the results.", "structure": {"cell": {"a": 6.518}, "sites": [["Er", "4a", 0, 0, 0], ["Pd", "4c", 0.25, 0.25, 0.25], ["Sb", "4b", 0.5, 0.5, 0.5]], "relaxed_in": "r²SCAN", "starting_structure": "a calculated one from the Materials Project"}, "values": {"bulk_modulus_GPa": 100, "shear_modulus_GPa": 49.9, "young_modulus_GPa": 128, "poisson_ratio": 0.29, "elastically_stable": true, "elastic_constants_GPa": {"C11": 159, "C12": 70.9, "C44": 54.1}, "density_g_per_cm3": 9.49, "hydrostatic_bulk_modulus_GPa": 100, "bulk_modulus_bounds_GPa": [100, 100], "shear_modulus_bounds_GPa": [49.6, 50.1], "universal_anisotropy_index": 0.05, "bulk_over_shear_modulus": 2.01, "young_moduli_along_x_y_z_GPa": [116, 116, 116], "linear_compressibilities_along_x_y_z_per_TPa": [3.32, 3.32, 3.32], "longitudinal_sound_speed_km_per_s": 4.19, "transverse_sound_speed_km_per_s": 2.29, "mean_sound_speed_km_per_s": 2.56, "debye_temperature_K": 267, "minimum_lattice_thermal_conductivity_W_per_m_K": 0.6}, "measured": ["Measured: Young's modulus 123 GPa (half-Heusler, polycrystal, PEM)."], "ground_state": {"method": "r²SCAN", "program": "our DFT code", "energy_above_hull_meV_per_atom": 0, "magnetic_order_without_4f_moments": "none"}, "notes_on_the_results": {"notes": ["The remaining notes are on the crystal's structure and ground state.", "Without spin–orbit coupling, a narrow gap in r²SCAN of a compound of Sb, Te, Hg or Tl can be too wide as well as too narrow."]}, "run_times": {"this_property": ["Our DFT code, r²SCAN relaxation in a fixed cell for the elastic constants, 2 runs (3 atoms, 16×16×16 k-mesh): 37 s (4 steps) and 38 s (3 steps) on 16 vCPUs (AMD EPYC)."]}}